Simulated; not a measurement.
{"material": "amorphous SiO₂/largely crystalline HfO₂ with an oxide layer of 75% Ta and 25% Sn", "family": "dipole layers between amorphous silica and largely crystalline hafnia", "design": {"dopant": "Ta", "codopant": "Sn", "share": 25}, "added_cations_1e14_per_cm2": {"Sn": 1.81, "Ta": 5.44}, "method": "Learned potentials made this structure. NEP89 quenched the two films, and PET-MAD relaxed them, and then, with every mass set to 25 u, melted the middle of the stack at 5000 K, held it at 3200 K for 4.5 ps, cooled it to 1400 K in 9 ps and then to 100 K, and relaxed it. r²SCAN at 500 eV (PAW, Γ point, dipole correction) then relaxed it for up to 12 steps, towards 0.12 eV/Å. Atoms tagged 0 stayed where the potentials put them, and those tagged 2 moved as one body. The undoped stacks' and crystalline oxides' values were calculated beforehand in the DFT code, with the same PAW files. A threshold shift is the vacuum step of a blank, which is the same stack with a layer of HfO₂, less this stack's.", "check_against_measurements": "This method missed its check: for six elements, differences between mean shifts were 0.32 V off, where 0.25 was allowed and predicting no change gives 0.44. That supports a large change's direction, and not its size. The other quantities are unchecked. No measured shift was compared for Sn.", "limits": "There is no silicon channel, gate metal or fixed charge, and the layer was put at the interface by hand. The potentials have no explicit long-range electrostatics. PET-MAD's energies favour large dipoles more than r²SCAN's do, so it probably exaggerates differences between layers. The slab's free faces can set its gap. The melt's height is fixed by an assumed volume for each oxide, which the added thickness mostly repeats.", "note": "This is one small glass. Its step scatters from glass to glass by 0.6 to 1.2 V, depending on the layer, so only the mean of many is a prediction. A state's shares are as the DFT code divides it among the atoms, and another division would give other shares.", "zero_of_the_shifts": "The blank only adds HfO₂ to HfO₂, which should shift nothing, yet its vacuum step lies 0.26 ± 0.05 V from that of the stack with no layer, for an unknown cause. So the zero of these shifts is unsure by about that much, and those from the blank were mostly more negative than the measured ones. This layer's mean shift is negative from the blank and positive from the stack with no layer, so the calculation doesn't show which way it moves a threshold.", "threshold_shift_of_all_cells_V": {"mean": -0.155, "standard_error": 0.073, "cells": 118, "mean_from_the_stack_with_no_layer": 0.145}, "r2SCAN": {"vacuum_step_hafnia_less_silica_eV": -0.985, "slab_gap_eV": 3.576, "highest_filled_state_shares": {"O": 0.96, "Si": 0.0, "Hf": 0.03, "Ta": 0.01, "Sn": 0.0}, "lowest_empty_state_shares": {"O": 0.54, "Si": 0.05, "Hf": 0.01, "Ta": 0.12, "Sn": 0.28}, "threshold_shift_V": 0.009, "largest_force_left_eV_per_angstrom": 0.592, "dopants": {"Sn": {"effective_coordination_number": 4.46, "oxygen_bond_angstrom": 1.983, "share_of_its_oxygens_on_Si": 0.7, "share_of_its_oxygens_on_Hf": 0.0}, "Ta": {"effective_coordination_number": 4.97, "oxygen_bond_angstrom": 1.943, "share_of_its_oxygens_on_Si": 0.24, "share_of_its_oxygens_on_Hf": 0.44}}, "Si_O_Si_bridges": 43, "oxygens_on_one_Si": 10, "O_O_bonds": 0}, "structure_from_the_learned_potentials": {"cell_angstrom": [10.5, 10.5, 30.0], "elements": "O O O O O O Si O Si Si Si O O O O O Si Si Si O O O O O O Si Si Si O O O Si O O O O Si O O O O Si O O O O Si Si O O Si Si O O Si O O O O O Si Si Si Si O O O Si O O O Si O O Hf O O Hf O Hf O O O Hf O Hf O O O O Hf O Hf Hf Hf Hf O O O O O O Hf O O O Hf O Hf O O O O Hf O O Hf Hf O O O Hf O O Hf O Hf O O O Hf Hf O O O Hf Hf O O O O Hf O O O O O Ta O Ta O Ta O O O O Sn O O O O O Ta O Ta Ta O O O O Sn", "tags": "101110011011010001010010011000100001011110010000100011110011111001010101211122122221221112212111211211222111121122221212211221122111221221112221111111111111111111111111111", "positions_angstrom": [[8.134, 2.246, 10.451], [5.072, 6.774, 6.634], [5.83, 5.823, 9.989], [10.189, 3.067, 11.894], [6.8, 5.699, 13.063], [7.881, 7.636, 6.297], [1.552, 8.604, 6.639], [5.392, 8.15, 11.087], [4.274, 5.303, 9.891], [4.148, 9.952, 6.472], [8.146, 9.229, 11.123], [3.476, 6.259, 10.934], [2.979, 3.093, 6.541], [2.964, 1.009, 14.449], [3.766, 5.393, 8.364], [9.77, 1.144, 8.728], [4.413, 2.364, 6.773], [5.445, 8.739, 12.636], [8.202, 1.289, 9.132], [4.021, 3.782, 10.286], [1.189, 4.68, 8.123], [5.832, 3.13, 6.465], [1.586, 10.313, 12.57], [2.469, 7.542, 7.504], [9.342, 5.638, 5.576], [8.273, 6.041, 13.731], [2.866, 10.132, 13.604], [9.357, 4.074, 6.022], [6.7, 7.83, 8.488], [0.802, 9.751, 7.503], [1.205, 6.738, 9.744], [0.252, 5.694, 8.984], [4.373, 0.968, 5.924], [9.897, 6.681, 7.984], [2.63, 5.498, 6.041], [7.862, 7.695, 10.654], [3.447, 0.871, 8.926], [9.013, 0.692, 12.561], [0.729, 9.847, 10.094], [5.582, 2.456, 11.794], [9.365, 5.568, 12.636], [7.42, 2.819, 6.744], [1.883, 1.278, 8.742], [8.924, 3.292, 19.031], [0.444, 3.66, 5.934], [4.423, 2.023, 8.361], [1.805, 4.212, 6.666], [0.62, 0.262, 8.742], [7.069, 9.393, 12.46], [3.784, 10.035, 8.064], [9.432, 7.019, 6.443], [6.34, 7.835, 6.911], [4.279, 9.867, 12.785], [9.876, 4.932, 10.101], [6.396, 7.354, 10.034], [8.378, 7.61, 14.176], [8.34, 2.939, 5.336], [7.462, 1.465, 7.678], [1.295, 5.22, 11.884], [3.753, 1.034, 10.512], [4.065, 2.47, 11.24], [10.282, 4.668, 11.672], [1.909, 6.53, 11.17], [3.541, 6.37, 7.089], [8.438, 3.956, 7.42], [7.91, 10.278, 9.897], [2.795, 9.296, 5.766], [8.81, 2.184, 12.003], [5.598, 9.187, 6.346], [9.641, 8.974, 11.887], [0.24, 7.899, 5.9], [0.78, 9.3, 11.606], [7.82, 3.181, 22.645], [0.554, 6.785, 19.284], [2.238, 6.722, 20.559], [8.726, 6.022, 18.336], [7.819, 10.182, 22.646], [3.981, 1.427, 23.143], [0.951, 0.155, 19.553], [1.316, 6.676, 24.238], [7.864, 1.429, 24.603], [10.348, 6.678, 22.844], [10.347, 3.178, 22.846], [7.536, 3.238, 20.474], [2.611, 4.927, 24.614], [1.316, 3.176, 24.238], [1.26, 4.933, 20.776], [1.1, 8.907, 17.513], [8.986, 5.023, 20.938], [7.863, 4.928, 24.601], [6.571, 3.176, 24.232], [3.79, 8.462, 20.983], [9.233, 4.927, 23.13], [2.517, 3.291, 20.544], [4.987, 5.021, 19.227], [7.546, 10.039, 20.525], [0.17, 1.426, 24.658], [4.645, 8.41, 17.08], [8.959, 1.435, 20.939], [5.424, 1.426, 24.664], [6.226, 3.402, 18.901], [3.77, 3.216, 18.983], [1.317, 10.176, 24.238], [0.169, 4.928, 24.66], [2.57, 6.68, 22.657], [1.158, 4.756, 17.636], [10.358, 4.811, 19.27], [6.431, 4.979, 20.804], [5.147, 1.6, 18.836], [10.346, 10.176, 22.847], [8.475, 8.547, 17.038], [3.449, 1.49, 21.04], [5.094, 10.176, 22.851], [6.57, 6.675, 24.232], [2.611, 1.43, 24.615], [5.423, 8.425, 24.663], [5.006, 8.375, 19.218], [9.234, 1.427, 23.131], [0.895, 2.848, 19.467], [2.568, 3.181, 22.655], [7.821, 6.68, 22.645], [7.595, 6.636, 20.468], [3.601, 6.725, 19.114], [2.611, 8.429, 24.612], [3.983, 8.426, 23.141], [9.0, 8.314, 20.84], [0.013, 8.732, 19.308], [5.423, 4.926, 24.663], [7.863, 8.428, 24.6], [10.394, 6.869, 16.035], [2.635, 10.169, 20.55], [9.936, 1.502, 19.095], [0.169, 8.425, 24.66], [5.094, 3.176, 22.851], [3.206, 3.05, 16.324], [6.57, 10.175, 24.233], [9.234, 8.426, 23.13], [4.01, 10.296, 19.082], [6.188, 6.683, 18.959], [6.422, 8.363, 20.844], [5.095, 6.676, 22.849], [3.981, 4.926, 23.142], [2.568, 10.182, 22.656], [3.781, 4.936, 20.969], [9.128, 1.188, 17.241], [1.584, 7.919, 11.923], [7.556, 10.334, 15.277], [8.511, 6.714, 16.574], [2.648, 6.747, 15.78], [2.533, 4.845, 16.45], [6.422, 1.341, 20.405], [3.162, 2.892, 14.376], [4.868, 3.688, 14.34], [6.559, 6.731, 16.194], [2.625, 8.974, 14.689], [8.454, 5.309, 15.168], [8.754, 9.61, 13.922], [7.977, 2.988, 13.118], [3.033, 2.753, 12.442], [10.495, 9.369, 14.825], [5.23, 7.825, 13.979], [4.377, 5.425, 16.946], [7.727, 10.452, 17.154], [1.319, 8.553, 20.816], [1.165, 8.249, 15.806], [4.79, 7.136, 15.84], [8.953, 10.118, 19.058], [1.981, 4.367, 14.635], [6.58, 9.66, 18.711], [6.227, 1.157, 17.262], [6.271, 3.827, 13.006]]}, "structure_after_r2SCAN": {"cell_angstrom": [10.5, 10.5, 30.0], "elements": "O O O O O O Si O Si Si Si O O O O O Si Si Si O O O O O O Si Si Si O O O Si O O O O Si O O O O Si O O O O Si Si O O Si Si O O Si O O O O O Si Si Si Si O O O Si O O O Si O O Hf O O Hf O Hf O O O Hf O Hf O O O O Hf O Hf Hf Hf Hf O O O O O O Hf O O O Hf O Hf O O O O Hf O O Hf Hf O O O Hf O O Hf O Hf O O O Hf Hf O O O Hf Hf O O O O Hf O O O O O Ta O Ta O Ta O O O O Sn O O O O O Ta O Ta Ta O O O O Sn", "tags": "101110011011010001010010011000100001011110010000100011110011111001010101211122122221221112212111211211222111121122221212211221122111221221112221111111111111111111111111111", "positions_angstrom": [[8.139, 2.279, 10.419], [5.072, 6.774, 6.634], [5.808, 5.832, 9.993], [10.201, 3.147, 11.872], [6.789, 5.727, 12.854], [7.881, 7.636, 6.297], [1.552, 8.604, 6.639], [5.341, 8.298, 10.879], [4.252, 5.325, 9.901], [4.148, 9.952, 6.472], [8.141, 9.223, 11.024], [3.475, 6.311, 10.933], [2.979, 3.093, 6.541], [2.946, 0.974, 14.471], [3.766, 5.393, 8.364], [9.77, 1.144, 8.728], [4.413, 2.364, 6.773], [5.429, 8.926, 12.399], [8.202, 1.289, 9.132], [3.951, 3.813, 10.298], [1.189, 4.68, 8.123], [5.832, 3.13, 6.465], [1.647, 10.398, 12.43], [2.469, 7.542, 7.504], [9.342, 5.638, 5.576], [8.176, 6.19, 13.617], [2.905, 10.204, 13.462], [9.357, 4.074, 6.022], [6.7, 7.83, 8.488], [0.802, 9.751, 7.503], [1.224, 6.737, 9.719], [0.252, 5.694, 8.984], [4.373, 0.968, 5.924], [9.897, 6.681, 7.984], [2.63, 5.498, 6.041], [7.827, 7.669, 10.654], [3.447, 0.871, 8.926], [9.12, 0.763, 12.461], [0.752, 9.824, 10.051], [5.634, 2.527, 11.704], [9.397, 5.644, 12.7], [7.42, 2.819, 6.744], [1.883, 1.278, 8.742], [8.542, 4.046, 18.501], [0.444, 3.66, 5.934], [4.423, 2.023, 8.361], [1.805, 4.212, 6.666], [0.62, 0.262, 8.742], [7.035, 9.53, 12.276], [3.784, 10.035, 8.064], [9.432, 7.019, 6.443], [6.34, 7.835, 6.911], [4.327, 10.096, 12.641], [9.851, 5.007, 10.126], [6.371, 7.359, 10.005], [8.24, 7.803, 13.966], [8.34, 2.939, 5.336], [7.462, 1.465, 7.678], [1.301, 5.268, 11.893], [3.772, 1.061, 10.498], [4.097, 2.489, 11.222], [10.277, 4.748, 11.692], [1.904, 6.573, 11.16], [3.541, 6.37, 7.089], [8.438, 3.956, 7.42], [7.901, 10.27, 9.808], [2.795, 9.296, 5.766], [8.841, 2.247, 11.957], [5.598, 9.187, 6.346], [9.615, 9.017, 11.776], [0.24, 7.899, 5.9], [0.754, 9.342, 11.583], [7.517, 3.989, 22.125], [0.24, 7.514, 18.81], [1.927, 7.532, 20.057], [8.331, 6.825, 18.09], [7.517, 10.99, 22.126], [3.679, 2.235, 22.622], [0.653, 0.915, 18.917], [1.013, 7.484, 23.717], [7.561, 2.237, 24.082], [10.045, 7.486, 22.323], [10.044, 3.986, 22.325], [7.162, 3.913, 19.946], [2.308, 5.735, 24.093], [1.014, 3.984, 23.718], [0.948, 5.75, 20.332], [0.989, 9.388, 17.113], [8.716, 5.788, 20.481], [7.56, 5.736, 24.08], [6.268, 3.983, 23.712], [3.457, 9.274, 20.446], [8.931, 5.735, 22.61], [2.15, 4.126, 20.093], [4.716, 5.854, 18.823], [7.206, 10.828, 20.003], [-0.133, 2.234, 24.138], [4.314, 8.999, 16.605], [8.619, 2.192, 20.405], [5.121, 2.234, 24.143], [5.744, 4.126, 18.432], [3.206, 4.317, 18.368], [1.014, 10.983, 23.718], [-0.133, 5.736, 24.139], [2.267, 7.488, 22.136], [0.943, 5.218, 17.28], [10.012, 5.576, 18.864], [6.182, 5.72, 20.298], [4.71, 2.418, 18.034], [10.043, 10.984, 22.327], [8.355, 9.208, 16.464], [3.129, 2.325, 20.453], [4.792, 10.984, 22.33], [6.268, 7.483, 23.711], [2.308, 2.238, 24.094], [5.12, 9.233, 24.143], [4.697, 9.16, 18.709], [8.931, 2.235, 22.61], [0.473, 3.582, 19.205], [2.266, 3.989, 22.135], [7.518, 7.488, 22.125], [7.32, 7.423, 19.98], [3.276, 7.484, 18.6], [2.308, 9.237, 24.092], [3.68, 9.234, 22.62], [8.702, 9.095, 20.328], [-0.294, 9.478, 18.777], [5.121, 5.734, 24.143], [7.56, 9.236, 24.08], [10.108, 7.276, 15.882], [2.327, 10.989, 19.991], [9.599, 2.259, 18.561], [-0.134, 9.233, 24.14], [4.792, 3.984, 22.33], [3.415, 3.002, 16.374], [6.268, 10.983, 23.712], [8.931, 9.234, 22.61], [3.737, 11.09, 18.534], [5.865, 7.484, 18.536], [6.095, 9.183, 20.363], [4.792, 7.483, 22.328], [3.679, 5.734, 22.622], [2.266, 10.99, 22.136], [3.48, 5.738, 20.51], [8.851, 1.89, 16.677], [1.545, 7.954, 11.904], [7.294, 10.802, 14.793], [8.102, 7.302, 16.246], [2.39, 6.873, 15.646], [2.556, 4.968, 16.476], [6.098, 2.051, 19.736], [3.253, 2.852, 14.397], [4.951, 3.65, 14.332], [6.257, 7.399, 15.898], [2.72, 8.892, 14.402], [8.172, 5.646, 15.15], [8.685, 9.811, 13.841], [8.009, 3.008, 13.107], [3.12, 2.716, 12.479], [10.534, 9.532, 14.419], [5.137, 7.912, 13.618], [4.333, 5.908, 16.585], [7.47, 11.115, 16.669], [1.006, 9.367, 20.272], [1.008, 8.411, 15.588], [4.37, 7.639, 15.447], [8.642, 10.87, 18.519], [2.064, 4.28, 14.715], [6.346, 10.272, 18.129], [5.988, 1.84, 16.699], [6.31, 3.84, 12.978]]}, "run_times": ["melt and quench of 2 cells with the learned potential PET-MAD, 64 runs (171 atoms): 2,475 to 5,397 s each on 4 vCPUs (AMD EPYC, Intel Xeon).", "r²SCAN relaxation, 128 runs (171 atoms): 139 to 2,448 s each on 16 vCPUs (AMD EPYC, Intel Xeon).", "HSE06 single point, 4 runs (171 atoms): 484 to 1,053 s each on 16 vCPUs (AMD EPYC, Intel Xeon)."]}